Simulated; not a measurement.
{"formula": "AlPO4", "space_group": "P-1", "property": "electric field gradients and quadrupole couplings", "method": {"name": "r²SCAN", "program": "dft", "known_error": "In our tests on 74 crystals, 83 quadrupole couplings of various elements lay typically 10% from the measured ones, and within 25% four times in five, though small ones can be far off."}, "notes": ["The gradients are for atoms at rest. Vzz is the tensor's principal value of largest size. A coupling is the size of eQVzz/h, for the isotope's tabulated quadrupole moment Q (Stone, IAEA, INDC(NDS)-0833, 2021). A site's number counts its element's sites in the structure's order.", "The remaining notes are on the crystal's structure and ground state.", "The gap in r²SCAN is typically 20 to 30% too narrow, by our tests."], "caution": "Some of these results are doubtful; see the notes after them.", "structure": {"cell": {"a": 5.17, "b": 12.662, "c": 12.691, "alpha": 117.52, "beta": 91.52, "gamma": 92.26}, "sites": [["Al", "2i", 0.2061, 0.378, 0.3579], ["Al", "2i", 0.2078, 0.4206, 0.8426], ["Al", "2i", 0.2171, 0.8674, 0.0143], ["P", "2i", 0.2692, 0.478, 0.6324], ["P", "2i", 0.296, 0.662, 0.0778], ["P", "2i", 0.2958, 0.1447, 0.1295], ["O", "2i", 0.0886, 0.5814, 0.6782], ["O", "2i", 0.1028, 0.6324, 0.1506], ["O", "2i", 0.0983, 0.1611, 0.0469], ["O", "2i", 0.2012, 0.3933, 0.5013], ["O", "2i", 0.2395, 0.4074, 0.7016], ["O", "2i", 0.2527, 0.2309, 0.2588], ["O", "2i", 0.2574, 0.5711, 0.9459], ["O", "2i", 0.2573, 0.7862, 0.0916], ["O", "2i", 0.2675, 0.018, 0.1146], ["O", "2i", 0.4325, 0.83, 0.9009], ["O", "2i", 0.43, 0.3397, 0.8758], ["O", "2i", 0.4507, 0.4724, 0.3512]], "relaxed_in": "r²SCAN", "starting_structure": "a calculated one from the Materials Project"}, "values": {"sites": {"Al1": {"Vzz_1e21_V_per_m2": 0.77, "asymmetry": 0.93, "Vzz_axis": "at 33° to its shortest bond (to O)", "isotope": "27Al", "quadrupole_coupling_size_MHz": 2.71, "highest_NQR_line_MHz": 0.725}, "Al2": {"Vzz_1e21_V_per_m2": 0.81, "asymmetry": 0.61, "Vzz_axis": "at 57° to its shortest bond (to O)", "isotope": "27Al", "quadrupole_coupling_size_MHz": 2.87, "highest_NQR_line_MHz": 0.81}, "Al3": {"Vzz_1e21_V_per_m2": 0.73, "asymmetry": 0.78, "Vzz_axis": "at 72° to its shortest bond (to O)", "isotope": "27Al", "quadrupole_coupling_size_MHz": 2.6, "highest_NQR_line_MHz": 0.714}, "P1": {"Vzz_1e21_V_per_m2": -0.88, "asymmetry": 0.94}, "P2": {"Vzz_1e21_V_per_m2": 0.93, "asymmetry": 0.61}, "P3": {"Vzz_1e21_V_per_m2": 0.94, "asymmetry": 0.83}, "O1": {"Vzz_1e21_V_per_m2": 10.4, "asymmetry": 0.12, "isotope": "17O", "quadrupole_coupling_size_MHz": 6.43, "highest_NQR_line_MHz": 1.92}, "O2": {"Vzz_1e21_V_per_m2": 10.5, "asymmetry": 0.08, "isotope": "17O", "quadrupole_coupling_size_MHz": 6.53, "highest_NQR_line_MHz": 1.96}, "O3": {"Vzz_1e21_V_per_m2": 10.4, "asymmetry": 0.09, "isotope": "17O", "quadrupole_coupling_size_MHz": 6.45, "highest_NQR_line_MHz": 1.93}, "O4": {"Vzz_1e21_V_per_m2": 10.5, "asymmetry": 0.12, "isotope": "17O", "quadrupole_coupling_size_MHz": 6.49, "highest_NQR_line_MHz": 1.94}, "O5": {"Vzz_1e21_V_per_m2": 10.6, "asymmetry": 0.14, "isotope": "17O", "quadrupole_coupling_size_MHz": 6.59, "highest_NQR_line_MHz": 1.97}, "O6": {"Vzz_1e21_V_per_m2": 10.6, "asymmetry": 0.14, "isotope": "17O", "quadrupole_coupling_size_MHz": 6.57, "highest_NQR_line_MHz": 1.96}, "O7": {"Vzz_1e21_V_per_m2": 10.4, "asymmetry": 0.12, "isotope": "17O", "quadrupole_coupling_size_MHz": 6.42, "highest_NQR_line_MHz": 1.92}, "O8": {"Vzz_1e21_V_per_m2": 10.6, "asymmetry": 0.12, "isotope": "17O", "quadrupole_coupling_size_MHz": 6.57, "highest_NQR_line_MHz": 1.97}, "O9": {"Vzz_1e21_V_per_m2": 10.5, "asymmetry": 0.11, "isotope": "17O", "quadrupole_coupling_size_MHz": 6.52, "highest_NQR_line_MHz": 1.95}, "O10": {"Vzz_1e21_V_per_m2": 10.5, "asymmetry": 0.12, "isotope": "17O", "quadrupole_coupling_size_MHz": 6.51, "highest_NQR_line_MHz": 1.95}, "O11": {"Vzz_1e21_V_per_m2": 10.6, "asymmetry": 0.1, "isotope": "17O", "quadrupole_coupling_size_MHz": 6.56, "highest_NQR_line_MHz": 1.96}, "O12": {"Vzz_1e21_V_per_m2": 10.7, "asymmetry": 0.07, "isotope": "17O", "quadrupole_coupling_size_MHz": 6.61, "highest_NQR_line_MHz": 1.98}}}, "ground_state": {"method": "r²SCAN", "program": "dft", "energy_above_hull_meV_per_atom": 18, "magnetic_order": "none"}, "notes_on_the_results": {"notes": ["By Löwdin's projections, Al1's p orbital along the axis of Vzz holds 0.35 electrons, and the two across it 0.36 each on average; Al2's p orbital along the axis of Vzz holds 0.34 electrons, and the two across it 0.36 each on average; Al3's p orbital along the axis of Vzz holds 0.35 electrons, and the two across it 0.36 each on average. These counts move charge from anions to cations, so they compare only between sites with like neighbours, and to about 0.03 electron. In our tests an imbalance of under 0.2 electron followed the gradient poorly.", "Where the asymmetry is near 1, Vzz's sign and axis say little.", "The remaining notes are on the crystal's structure and ground state.", "The crystal lies 18 meV per atom above another structure of this formula, a measured one (COD 9010367) in space group P3_121."]}, "run_times": {"this_property": ["r²SCAN single point with electric field gradients (36 atoms, 63 k-points): 21 s on 16 vCPUs (AMD EPYC).", "r²SCAN single point (36 atoms, 63 k-points): 27 s on 16 vCPUs (AMD EPYC).", "Together these used 13 vCPU-minutes."]}}